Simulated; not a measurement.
{"series": "Capture at the levels of Ca_Al–Si_Al in wurtzite AlN", "what_changes": "the charge", "about": "These values are gathered from the members' own records, and the series may have further members that aren't given here. A pair of members is compared in the methods that have both. The methods disagree on it if two put it in opposite orders, each by more than any stated margin, and it's otherwise too close to tell if one is within that margin. Signs are counted likewise. A percentage is null where the mean size is within the margin. Agreement between methods doesn't show that they're right.", "quantities": [{"quantity": "the level above the valence band, in eV", "methods_and_checks": ["DFT, in supercells of 120 to 224 sites, with the screened hybrid HSE06, r²SCAN with 1/ε∞ of exact exchange (DD-r²SCAN), the middle-range hybrid HISS and plain r²SCAN. Each has its own band edges and its own curves, along the line between the two charges' minima. A small v is a vacancy. HSE06's levels passed their lab check, missing 55 measured ones, mostly in Si, Ge and GaN, by 0.13 eV on average (10% of the gap), while HISS's and r²SCAN's failed it. HSE06's differences within a host missed by 0.14 eV, nearly their own mean size, its only three in oxides were about 0.4 eV too shallow, and no gate oxide or silicon nitride was checked."], "members": [{"member": "(+2/+1)", "note": "Its own record has further notes. It's outside the gap in r²SCAN.", "HSE06": 0.04, "DD-r²SCAN": 0.57, "HISS": 0.48, "r²SCAN": -0.4}, {"member": "(+1/0)", "note": "Its own record has further notes.", "HSE06": 0.68, "DD-r²SCAN": 1.22, "HISS": 1.12, "r²SCAN": 0.25}], "agreement": {"margin": 0.03, "all methods": {"on_each_pair's_order": {"disagree": 0}}, "DD-r²SCAN against HSE06": {"on_each_member's_sign": {"disagree": 0}, "on_each_pair's_order": {"disagree": 0}, "mean_difference": 0.535, "mean_absolute_difference_as_percent_of_the_mean_size": 148.6, "mean_absolute_difference_in_changes_between_members_as_percent_of_their_mean_size": 1.6}, "HISS against HSE06": {"on_each_member's_sign": {"disagree": 0}, "on_each_pair's_order": {"disagree": 0}, "mean_difference": 0.44, "mean_absolute_difference_as_percent_of_the_mean_size": 122.2, "mean_absolute_difference_in_changes_between_members_as_percent_of_their_mean_size": 0.0}, "r²SCAN against HSE06": {"on_each_pair's_order": {"disagree": 0}, "mean_difference": -0.435, "mean_absolute_difference_as_percent_of_the_mean_size": 120.8, "mean_absolute_difference_in_changes_between_members_as_percent_of_their_mean_size": 1.6}}}, {"quantity": "the mean of the two charges' relaxation energies, in eV", "methods_and_checks": ["DFT, in supercells of 120 to 224 sites, with the screened hybrid HSE06, r²SCAN with 1/ε∞ of exact exchange (DD-r²SCAN), the middle-range hybrid HISS and plain r²SCAN. Each has its own band edges and its own curves, along the line between the two charges' minima. A small v is a vacancy. These missed their lab check: 20 in HSE06, mostly in GaN, were too large by 0.17 eV on average (53% of their mean), as an offset and not a factor, though changes within a host were good to 28%."], "members": [{"member": "(+2/+1)", "note": "Its own record has further notes. r²SCAN's rests on an extended curve.", "HSE06": 0.69, "DD-r²SCAN": 0.85, "HISS": 0.92, "r²SCAN": 0.44}, {"member": "(+1/0)", "note": "Its own record has further notes.", "HSE06": 0.76, "DD-r²SCAN": 0.86, "HISS": 0.92, "r²SCAN": 0.57}], "agreement": {"margin": 0.03, "all methods": {"on_each_member's_sign": {"disagree": 0}, "on_each_pair's_order": {"agree": 0, "disagree": 0}}, "DD-r²SCAN against HSE06": {"on_each_member's_sign": {"disagree": 0}, "on_each_pair's_order": {"agree": 0, "disagree": 0}, "mean_difference": 0.13, "mean_absolute_difference_as_percent_of_the_mean_size": 17.9, "mean_absolute_difference_in_changes_between_members_as_percent_of_their_mean_size": 85.7}, "HISS against HSE06": {"on_each_member's_sign": {"disagree": 0}, "on_each_pair's_order": {"agree": 0, "disagree": 0}, "mean_difference": 0.195, "mean_absolute_difference_as_percent_of_the_mean_size": 26.9, "mean_absolute_difference_in_changes_between_members_as_percent_of_their_mean_size": 100.0}, "r²SCAN against HSE06": {"on_each_member's_sign": {"disagree": 0}, "on_each_pair's_order": {"disagree": 0}, "mean_difference": -0.22, "mean_absolute_difference_as_percent_of_the_mean_size": 30.3, "mean_absolute_difference_in_changes_between_members_as_percent_of_their_mean_size": 85.7}}}, {"quantity": "the classical barrier to capturing a hole, in eV, where the level is in the gap and the curves give one under 2.5", "methods_and_checks": ["DFT, in supercells of 120 to 224 sites, with the screened hybrid HSE06, r²SCAN with 1/ε∞ of exact exchange (DD-r²SCAN), the middle-range hybrid HISS and plain r²SCAN. Each has its own band edges and its own curves, along the line between the two charges' minima. A small v is a vacancy. These missed their lab check: half of 16 in HSE06 were 0.12 to 2.3 eV where the measured activation energy is under 0.09, so a high one doesn't show that the real capture is slow."], "members": [{"member": "(+2/+1)", "note": "Its own record has further notes.", "DD-r²SCAN": 0.02, "HISS": 0.05}, {"member": "(+1/0)", "note": "Its own record has further notes. HSE06's, DD-r²SCAN's and HISS's rest on an extended curve.", "HSE06": 0.0, "DD-r²SCAN": 0.06, "HISS": 0.02, "r²SCAN": 0.03}]}]}